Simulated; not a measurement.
{"formula": "Pa4PuO10", "space_group": "R-3m", "property": "orbital make-up of the electronic states", "method": {"name": "r²SCAN, with Löwdin's projections of the states", "program": "our DFT code", "known_error": "In our tests on 61 crystals, our DFT code and VASP agreed within 0.05 eV on a centre and 1 point on a share nine times in ten, but another choice of orbitals often changes a share by 10 to 60% of itself, and typically moves a centre by 0.1 eV, or by 0.3 for an early metal's d and 0.7 for a metal's p."}, "notes": ["Our DFT code projects the states on free atoms' orbitals, made orthogonal by Löwdin's method, and our own script averages over energy, so counts and shares are approximate.", "A shell's centre is the mean energy of the middle 80% of its filled states, over all its element's atoms, and its marks are the means around their 10% and 90% points. Its count includes its share of the bonds, so a formally empty shell has one too.", "What a shell has below the lowest energy that is counted, as in the 2s bands of N, O and F, is left out, so its count can be short.", "Energies are from the Fermi level, and states are counted down to −12 eV. A shell may have gaps between its marks, so its centre is a mean and needn't be a level. Weight in a distant band can pull a mark far out, and the centre too.", "In reality the 5f states of Pa and Pu are much changed by spin–orbit coupling and by correlation, which are left out, so their figures are only a rough guide.", "Densities of states are of both spins, and are converged to about 5%, except beside narrow peaks and in dips. Those at the Fermi level are averaged over about 0.1 eV, so beside a steep edge they take in its tail.", "The rest of the states lies in shells that aren't named, such as most elements' outer s, or in no orbital, as between the atoms. Most metals' empty p shells aren't projected on, so their neighbours' counts and shares take in part of that weight.", "The d shells of Pa and Pu are wide enough to take in part of the neighbours' states, so their weight in the filled states and at the Fermi level can be too high.", "The remaining notes are on the crystal's structure and ground state.", "Few compounds of Pa have been made, so a missing competing phase is likelier than usual.", "A partly filled 5f shell has several states in r²SCAN, and a calculation can end in one that is up to 0.1 eV per atom above the lowest, with another gap and another ranking of the magnetic orders.", "The ground state's moments on protactinium and plutonium are the spins alone, without the orbital moments that spin–orbit coupling brings. The real moments on protactinium and plutonium, and their order, may be quite different, or they may vanish.", "r²SCAN can give a metal moments that are too large, or that the real one lacks, and can choose the wrong order."], "caution": "The crystal's structure or ground state is in some doubt; see the notes after the results.", "values": {"filled_shells": {"Pa 6d": {"electrons_per_atom": 1.4, "centre_eV": -6.95, "lower_mark_eV": -8.0, "upper_mark_eV": -4.9}, "Pa 5f": {"electrons_per_atom": 1.7, "centre_eV": -3.4, "lower_mark_eV": -6.6, "upper_mark_eV": -0.1}, "Pu 6d": {"electrons_per_atom": 1.1, "centre_eV": -6.0, "lower_mark_eV": -7.2, "upper_mark_eV": -4.4}, "Pu 5f": {"electrons_per_atom": 5.3, "centre_eV": -1.06, "lower_mark_eV": -3.3, "upper_mark_eV": -0.4}, "O 2p": {"electrons_per_atom": 4.6, "centre_eV": -5.9, "lower_mark_eV": -7.6, "upper_mark_eV": -4.5}}, "states_at_the_fermi_level_per_eV_per_atom": 0.43, "mean_states_per_eV_per_atom_in_ranges_from_the_fermi_level": {"−1.5 to 0 eV": 0.34, "−0.3 to 0 eV": 0.38, "0 to 0.3 eV": 0.85, "0 to 1.5 eV": 1.93}, "shares_at_the_fermi_level_percent": {"Pa 5f": 88, "Pu 5f": 5, "Pa 6d": 3, "O 2p": 3, "Pu 6d": 1, "the rest": 1}, "states_at_the_fermi_level_per_eV_per_atom_of_its_element": {"Pa 6d": 0.051, "Pa 5f": 1.41, "Pu 6d": 0.034, "Pu 5f": 0.34, "O 2p": 0.017}}, "structure": {"cell": {"a": 3.875, "c": 47.133}, "sites": [["Pa", "6c", 0, 0, 0.2001], ["Pa", "6c", 0, 0, 0.3993], ["Pu", "3a", 0, 0, 0], ["O", "6c", 0, 0, 0.0529], ["O", "6c", 0, 0, 0.1501], ["O", "6c", 0, 0, 0.2493], ["O", "6c", 0, 0, 0.353], ["O", "6c", 0, 0, 0.4503]], "relaxed_in": "r²SCAN", "starting_structure": "a calculated one from the Alexandria database"}, "ground_state": {"method": "r²SCAN", "program": "our DFT code", "energy_above_hull_meV_per_atom": 12, "magnetic_order": "ferromagnetic", "kind_of_order_is_decided_in_this_method": false}, "notes_on_the_results": {"notes": ["Within 1.5 eV of the Fermi level the density of states, per eV and atom and averaged over about 0.1 eV, is highest (3.03) at +1.15 eV. Unaveraged, it is under 0.002, as in a gap or a very light band, from about −1.22 to −0.97 eV.", "The remaining notes are on the crystal's structure and ground state.", "The magnetic order is undecided, since a further order might lie lower by a rougher run, and the search that included it couldn't be completed.", "A distortion to a lower symmetry strains the crystal by up to 0.3% and shifts atoms by up to 0.02 Å, which is averaged out in the structure that is given.", "r²SCAN puts the filled 5f levels of protactinium and plutonium too high and the empty ones too low, which can close a gap, and then makes its magnetic order unreliable. Such salts are usually insulators, so the real crystal may well have a gap.", "Spin–orbit coupling takes the ground state's density of states at the Fermi level from 0.43 to 0.73 per eV per atom. So large a change may come from a sharp peak, and is then unreliable."]}, "run_times": {"this_property": ["Our DFT code, r²SCAN single point with density of states (15 atoms, 363 k-points, 2,000-point k-mesh for the density of states, spin-polarised): 6.8 min on 16 vCPUs (Intel Xeon)."]}}